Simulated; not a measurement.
{"formula": "CuZn2TeO6", "space_group": "P2_1/c", "property": "orbital make-up of the electronic states", "method": {"name": "r²SCAN+U (U = 3 eV on Cu), with Löwdin's projections of the states", "program": "our DFT code", "known_error": "In our tests on eleven compounds of Cr to Ni, VASP's U, which acts on other orbitals than our DFT code's, gave the d states 1 to 9 points more of the valence edge, in one made the lowest empty state another band's, and moved the d states' centre up by up to 0.4 eV and the anion's p down by up to 0.6 in the five where those were compared, while another choice of orbitals often changes a share by 10 to 60% of itself."}, "notes": ["Our DFT code projects the states on free atoms' orbitals, made orthogonal by Löwdin's method, and our own script averages over energy, so counts and shares are approximate.", "A shell's centre is the mean energy of the middle 80% of its filled states, over all its element's atoms, and its marks are the means around their 10% and 90% points. Its count includes its share of the bonds, so a formally empty shell has one too.", "What a shell has below the lowest energy that is counted, as in the 2s bands of N, O and F, is left out, so its count can be short.", "In our tests against measurement (in arXiv:1505.05245 and arXiv:2007.11150), r²SCAN put the d states of Zn and Cd 1.6 to 3.2 eV too high.", "Energies are from the valence-band top, and states are counted down to −12 eV, or −17 for Zn 3d and Te 5s. A shell may have gaps between its marks, so its centre is a mean and needn't be a level. Weight in a distant band can pull a mark far out, and the centre too.", "The U lowers the filled states of the shell that it acts on and raises the empty ones, so these figures depend on its size.", "The shares of the highest filled and the lowest empty state are means over any states that are degenerate with them. Those within 0.3 eV can differ, since a flatter band nearby can outweigh that state.", "The rest of the states lies in shells that aren't named, such as most elements' outer s, or in no orbital, as between the atoms. Most metals' empty p shells aren't projected on, so their neighbours' counts and shares take in part of that weight.", "These states are calculated without spin–orbit coupling, which would split Te 5p.", "The remaining notes are on the crystal's structure and ground state.", "In our tests on ten oxides and oxychlorides of divalent Cu, the gap in r²SCAN with a U missed measured ones by 0.4 eV on average, and was from 1.0 too narrow to 0.4 too wide.", "r²SCAN+U can choose the wrong magnetic order, or give one to a crystal that really has none."], "caution": "The crystal's structure or ground state is in some doubt; see the notes after the results.", "structure": {"cell": {"a": 4.982, "b": 5.08, "c": 9.786, "beta": 120.32}, "sites": [["Cu", "2a", 0, 0, 0], ["Zn", "4e", 0.2501, 0.0346, 0.7345], ["Te", "2d", 0.5, 0, 0.5], ["O", "4e", 0.1561, 0.1134, 0.301], ["O", "4e", 0.235, 0.6906, 0.0532], ["O", "4e", 0.4198, 0.2054, 0.1044]], "relaxed_in": "r²SCAN+U (U = 3 eV on Cu)", "starting_structure": "a calculated one from the Alexandria database"}, "values": {"filled_shells": {"Cu 3d": {"electrons_per_atom": 9.2, "centre_eV": -3.38, "lower_mark_eV": -5.5, "upper_mark_eV": -1.6}, "Zn 3d": {"electrons_per_atom": 9.9, "centre_eV": -4.35, "lower_mark_eV": -5.4, "upper_mark_eV": -2.4}, "Te 5s": {"electrons_per_atom": 0.7, "centre_eV": -9.89, "lower_mark_eV": -10.1, "upper_mark_eV": -7.4}, "Te 5p": {"electrons_per_atom": 1.2, "centre_eV": -5.71, "lower_mark_eV": -6.9, "upper_mark_eV": -2.7}, "O 2p": {"electrons_per_atom": 5.2, "centre_eV": -2.89, "lower_mark_eV": -6.3, "upper_mark_eV": -0.6}}, "shares_within_0.3_eV_of_the_valence_band_top_percent": {"O 2p": 81, "Zn 3d": 10, "Cu 3d": 7, "the rest": 2}, "shares_within_0.3_eV_of_the_conduction_band_bottom_percent": {"Cu 3d": 62, "O 2p": 27, "Te 5s": 2, "Te 5p": 1, "the rest": 8}, "shares_of_the_highest_filled_state_percent": {"O 2p": 80, "Zn 3d": 14, "Cu 3d": 4, "the rest": 2}, "shares_of_the_lowest_empty_state_percent": {"Cu 3d": 62, "O 2p": 26, "Te 5s": 3, "Te 5p": 1, "the rest": 8}}, "ground_state": {"method": "r²SCAN+U", "program": "our DFT code", "energy_above_hull_meV_per_atom": 33, "magnetic_order": "antiferromagnetic"}, "notes_on_the_results": {"notes": ["The remaining notes are on the crystal's structure and ground state.", "The electrons with a U may settle in several states, and this is the lowest that a search found in this cell."]}, "run_times": {"this_property": ["Our DFT code, r²SCAN+U single point with density of states (40 atoms, 45 k-points, 462-point k-mesh for the density of states, spin-polarised): 8.3 min on 16 vCPUs (AMD EPYC)."]}}